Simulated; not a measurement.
{"formula": "NaLiY2F8", "space_group": "Cmcm", "property": "Bader charges", "method": {"name": "r²SCAN, with Bader's analysis of the density", "program": "our DFT code", "known_error": "In our tests on over 100 crystals, our DFT code's and VASP's mean charges of an element differed by 0.01 e in the median, and by about 0.3 e at most, in perchlorates, where our DFT code's match a calculation with all the electrons."}, "notes": ["A Bader charge is not an oxidation state: in a salt it's usually smaller, and in an alloy it also counts how the atoms share the space.", "Our own script averages the atoms' charges, and gives any maximum of the density on a bond between two like atoms of a non-metal or metalloid to those atoms.", "The remaining notes are on the crystal's structure and ground state.", "The gap of a halide in r²SCAN is typically 25 to 35% too narrow, by our tests."], "values": {"mean_charges_e": {"Na": 0.91, "Li": 0.92, "Y": 2.41, "F": -0.83}, "mean_basin_volumes_Å3": {"Na": 8.3, "Li": 3.2, "Y": 11.6, "F": 14.6}}, "structure": {"cell": {"a": 10.447, "b": 8.275, "c": 7.017}, "sites": [["Na", "4c", 0, 0.3388, 0.25], ["Li", "4a", 0, 0, 0], ["Y", "8g", 0.1864, 0.7358, 0.25], ["F", "4c", 0, 0.6067, 0.25], ["F", "4c", 0, 0.913, 0.25], ["F", "8g", 0.2175, 0.4712, 0.25], ["F", "16h", 0.1371, 0.1996, 0.0514]], "relaxed_in": "r²SCAN", "starting_structure": "a measured one from the Crystallography Open Database"}, "ground_state": {"method": "r²SCAN", "program": "our DFT code", "energy_above_hull_meV_per_atom": 15, "magnetic_order": "none"}, "run_times": {"this_property": ["Our DFT code, r²SCAN single point with Bader charges (24 atoms, 144 k-points): 8 s on 16 vCPUs (AMD EPYC)."]}}